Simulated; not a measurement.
{"formula": "Y5Ge3", "space_group": "P6_3/mcm", "property": "surface energy and work function", "of": {"face": "(1 0 -1 1)", "termination": "half a plane of Y, with Ge at 0.69 Å beneath it as cut"}, "method": {"name": "r²SCAN on a slab", "program": "dft", "known_error": "In our r²SCAN tests, work functions were 0.2 eV too low on average and up to 0.7 (37 faces of 16 crystals), and five elements' mean surface energies within 21% of measurement; compounds' are untested."}, "notes": ["The surface stress is rough: in our test on one face of a metal, it went from 0.8 to 1.9 N/m with the mesh and the thickness.", "The cut leaves half of one plane on each side, and a face that ends in a whole plane can have very different values.", "The cut breaks 20.5 Y–Ge (2.92 to 3.46 Å) and 14.4 Y–Y (3.22 to 3.66 Å) bonds per nm², for the two new faces together.", "The slab is bare and stoichiometric. A learned potential (PET-OMat) chose its cut and starting positions, from which r²SCAN relaxed it. A reconstruction may have been missed, and no other thickness was tried."], "structure": {"cell": {"a": 8.496, "c": 6.442}, "sites": [["Y", "4d", "1/3", "2/3", 0], ["Y", "6g", 0.2429, 0, 0.25], ["Ge", "6g", 0.6069, 0, 0.25]], "relaxed_in": "r²SCAN", "starting_structure": "a calculated one from the Materials Project", "slab": {"atoms": 96, "thickness_A": 14.5, "surface_cell": {"a": 10.66, "b": 16.06, "gamma": 76.0}}}, "values": {"surface_energy_J_per_m2": 1.35, "work_function_eV": 3.01, "tensile_surface_stress_averaged_over_directions_N_per_m": 1.1, "outer_atoms_move_out_from_slab_middle_A": {"Y": -0.3}}, "ground_state": {"method": "r²SCAN", "program": "dft", "energy_above_hull_meV_per_atom": 0, "magnetic_order": "none"}, "notes_on_the_results": {"notes": ["Another cut of this face gives 1.36 J/m², as the mean of its two sides.", "Another cut of this face gives 1.35 J/m²."]}, "run_times": {"this_property": ["The learned potential PET-OMat, first guess at the structure, which DFT may not use (16 atoms): 11 s on 4 vCPUs (Intel Xeon).", "The learned potential PET-OMat, screening and relaxations of candidate slabs, 3 runs (at most 112 atoms): from 49 s (1 face) to 4.1 min (12 faces) on 16 vCPUs, summing to 5.8 min.", "r²SCAN relaxation in a fixed cell, 6 runs (cell with vacuum): from 54 s (32 atoms, 25 k-points, 5 steps) to 85 min (96 atoms, 12 k-points, 7 steps) on 16 vCPUs (AMD EPYC), summing to 1.8 h.", "r²SCAN single point, 9 runs: from 18 s (16 atoms, 539 k-points) to 4.9 min (48 atoms, 42 k-points, cell with vacuum) on 16 vCPUs (AMD EPYC), summing to 15 min.", "r²SCAN single point (96 atoms, 24 k-points, cell with vacuum): 6.9 min on 32 vCPUs (AMD EPYC).", "Together these used 38 vCPU-hours.", "These runs were for 6 cuts of its faces together."]}}